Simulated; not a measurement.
{"formula": "NaBiMoO4(SO4)", "space_group": "I-4", "property": "Bader charges", "method": {"name": "r²SCAN, with Bader's analysis of the density", "program": "our DFT code", "known_error": "In our tests on over 100 crystals, our DFT code's and VASP's mean charges of an element differed by 0.01 e in the median, and by about 0.3 e at most, in perchlorates, where our DFT code's match a calculation with all the electrons."}, "notes": ["Sites are numbered by element in the order of the structure's list, and are given only where an element's atoms differ by 0.05 e or more.", "A Bader charge is not an oxidation state: in a salt it's usually smaller, and in an alloy it also counts how the atoms share the space.", "Our own script averages the atoms' charges, and gives any maximum of the density on a bond between two like atoms of a non-metal or metalloid to those atoms.", "The values leave out spin–orbit coupling.", "The remaining notes are on the crystal's structure and ground state.", "With spin–orbit coupling a gap in r²SCAN is usually too narrow, so it needn't be nearer the real one than the gap without."], "values": {"mean_charges_e": {"Na": 0.91, "Bi": 2.18, "Mo": 2.76, "S": 4.05, "O": -1.24}, "charges_of_unlike_sites_e": {"O1": -1.41, "O2": -1.06}, "mean_basin_volumes_Å3": {"Na": 8.5, "Bi": 16.8, "Mo": 9.9, "S": 3.3, "O": 14.1}}, "structure": {"cell": {"a": 5.094, "c": 11.65}, "sites": [["Na", "2a", 0, 0, 0], ["Bi", "2c", 0, 0.5, 0.25], ["Mo", "2b", 0, 0, 0.5], ["S", "2d", 0, 0.5, 0.75], ["O", "8g", 0.1313, 0.2978, 0.8222], ["O", "8g", 0.1286, 0.7384, 0.417]], "relaxed_in": "r²SCAN", "starting_structure": "a calculated one from the Open Quantum Materials Database"}, "ground_state": {"method": "r²SCAN", "program": "our DFT code", "energy_above_hull_meV_per_atom": 15, "magnetic_order": "none"}, "notes_on_the_results": {"notes": ["The remaining notes are on the crystal's structure and ground state.", "Without spin–orbit coupling, a wide gap in r²SCAN of an oxide of Bi is typically within about 10% of the measured edge of absorption."]}, "run_times": {"this_property": ["Our DFT code, r²SCAN single point with Bader charges (12 atoms, 256 k-points): 18 s on 4 vCPUs (Intel Xeon)."]}}